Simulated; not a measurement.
{"formula": "CrRh4IrGa2", "space_group": "P4/mmm", "property": "magnetocrystalline anisotropy and orbital moments", "method": {"name": "r²SCAN with spin–orbit coupling, in the projected form, by second variation, summed by tetrahedra", "program": "dft", "known_error": "On 20 ferromagnetic metals in our tests, given their measured structures and orders, it had the measured easy direction for 16 and the anisotropy constant within a factor of two for 10, but another order can reverse its sign. r²SCAN has no unique form for spins that can tilt. On 60 random magnets with small cells, in the DFT code but with smearing, older PAW data and coarser k-meshes, the spin–orbit part in its multicollinear form, which we trust less, differed from the projected form's by a median of 21%, and had the other sign for 6. In the projected form, second variation came within 10% of self-consistent runs for 56 of the 58 of those that had both."}, "notes": ["These values belong to the calculated collinear order, which may well not be the real one, and another order would have others.", "With so heavy an element, second variation can be a third off a self-consistent result.", "The anisotropy is for 0 K, and includes the dipolar energy. We haven't tested the orbital moments against measurements.", "An element's sites are numbered as they come in the structure.", "The remaining notes are on the crystal's structure and ground state.", "r²SCAN puts the magnetic metals Cr, Fe and Co too low in energy beside many of their compounds, so one that has been made can seem unstable, most of all where that element is among its competing phases.", "r²SCAN can give a metal moments that are too large, or that the real one lacks, and can choose the wrong order."], "caution": "The crystal's structure or ground state is in some doubt; see the notes after the results.", "values": {"anisotropy_constant_MJ_per_m3": -0.53, "anisotropy_energy_meV_per_magnetic_atom": -0.37, "easy_plane_at_right_angles_to": "c", "direction_is_clear_of_the_k_point_error": true, "orbital_moments_μB": {"spins along c": {"Cr": 0.003, "Rh": 0.008}, "spins along [110]": {"Cr": 0.013, "Rh": 0.009}}}, "structure": {"cell": {"a": 3.886, "c": 7.244}, "sites": [["Cr", "1a", 0, 0, 0], ["Rh", "4i", 0, 0.5, 0.2431], ["Ir", "1d", 0.5, 0.5, 0.5], ["Ga", "1b", 0, 0, 0.5], ["Ga", "1c", 0.5, 0.5, 0]], "relaxed_in": "r²SCAN", "starting_structure": "a calculated one from the Open Quantum Materials Database"}, "ground_state": {"method": "r²SCAN", "program": "dft", "energy_above_hull_meV_per_atom": 70, "magnetic_order": "antiferromagnetic", "kind_of_order_is_decided_in_this_method": false}, "notes_on_the_results": {"notes": ["In the calculated order, spins are parallel out to 5.50 Å, and opposed in all of the Cr–Cr pairs at 7.24 Å and in none at 7.77 Å. The real crystal's pattern can be another.", "Spin–orbit coupling is added to the collinear state by second variation. In r²SCAN the spin moments within atomic spheres are Cr ±2.50, Rh ±0.06, Ga2 ±0.04 μB.", "The spins lie in the plane at right angles to c. Along c they cost 0.365 meV per magnetic atom more, so K = −0.53 MJ/m³, to within about 0.17 from the k-points and how they are summed.", "In meV per magnetic atom, the energy along [110] less that along c is made of −0.57 from spin–orbit coupling in second variation with smearing, +0.24 from removing the smearing and −0.04 from the dipolar fields between the atoms (without a sample's shape). Half the change in each element's spin–orbit energy is Cr +0.16, Rh −0.76, Ir +0.05, Ga +0.00. That splits what two elements cause together equally between them, and would add up to the first part if second order were exact.", "Orbital moments are means over a site's atoms, projected on orthogonalised (Löwdin) atomic orbitals, in second variation, and positive where parallel to the atom's spin.", "The dipolar part is summed over the spin density of the run without spin–orbit coupling. It leaves out each atom's field on itself, taking an atom to be all the points that lie nearest to it.", "In its projected form, r²SCAN sees the spin density only along the direction that is being tested, so a tilt of the spins away from that direction has no exchange field.", "The finest k-mesh has 5,400 points. The directions' energies are summed on it by tetrahedra, which have no smearing but converge more slowly with the k-mesh. The density, the spin and orbital moments and the elements' shares have a Gaussian smearing of 0.1 eV. The PAW data and the cutoff, of 627 eV, are the defaults of the DFT code.", "The remaining notes are on the crystal's structure and ground state.", "The magnetic order is undecided, since the lowest states are too close to rank with confidence."]}, "run_times": {"this_property": ["r²SCAN single point (16 atoms, 200 k-points, spin-polarised): 22 s on 8 vCPUs (Intel Xeon).", "NumPy and SciPy, dipolar sum over the spin density: 6 s on 8 vCPUs (Intel Xeon).", "r²SCAN single point with force-theorem magnetic anisotropy, continued from the converged state, 2 runs (16 atoms, 200 k-points, spin-polarised): 4.0 min (1,600-point k-mesh for the non-self-consistent bands) and 8.4 min (5,400-point k-mesh for the non-self-consistent bands) on 8 vCPUs (Intel Xeon).", "Together these used 1.7 vCPU-hours."]}}